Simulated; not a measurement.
{"formula": "Pd5AuTe", "space_group": "P4/mmm", "property": "relaxed structure and formation energy", "method": {"name": "r²SCAN", "program": "dft", "known_error": "On alloys and other crystals with few anions or none in our tests, it missed measured formation enthalpies by 0.05 eV per atom and volumes by 1.5% on average. Its competing phases and elements may have used one too. Put on one zero, their energies agreed within 0.13 meV per atom in nine of ten, but about one magnetic run in fifty ended in another state."}, "notes": ["A learned potential took the relaxation's first steps, and DFT finished it. No distortion of lower symmetry was looked for, except any that an order of spins or orbitals brings, so the crystal may be unstable against one.", "The values with spin–orbit coupling rest on a further run, with no atom moved. All the others leave it out.", "The hull is built from a list of measured and predicted phases of these elements, in the same method. Most of those were relaxed by a learned potential and then loosely by DFT, which in a few left the potential's cell as it was.", "In our tests the cohesive energies of 22 transition metals missed by 0.4 eV per atom on average, and a compound carries its elements' errors in proportion.", "The states at the Fermi level are averaged over about 0.1 eV.", "A label such as Pd1 counts that element's sites, in the structure's order.", "The formation energy is relative to fcc Pd (ferromagnetic in r²SCAN, unlike the real metal; the moments lower that metal by about 10 meV per Pd atom), fcc Au and trigonal Te.", "Our list of phases has no other structure of this formula, so none was compared."], "values": {"formation_energy_eV_per_atom": -0.196, "energy_above_hull_meV_per_atom": 3, "cohesive_energy_eV_per_atom": 3.94, "band_gap_eV": 0.0, "states_at_fermi_level_per_eV_per_atom": 0.46, "unenhanced_sommerfeld_coefficient_mJ_per_K2_per_mol_of_atoms": 1.1, "density_g_per_cm3": 11.81, "volume_Å3_per_atom": 17.21, "magnetic_order": "none", "formation_energy_with_spin_orbit_eV_per_atom": -0.191, "band_gap_with_spin_orbit_eV": 0.0, "states_at_fermi_level_with_spin_orbit_per_eV_per_atom": 0.48, "dimensions_of_bonding": 3, "is_polar": false, "nearest_neighbours_Å": {"Pd–Te": 2.65, "Pd–Au": 2.83, "Pd–Pd": 2.83}, "neighbours": {"Pd1": "8 Pd at 2.83 Å and 4 Au at 2.84 Å [cuboctahedron]", "Pd2": "2 Te at 2.65 Å, 6 Pd (2 at 2.83 and 4 at 2.84 Å) and 2 Au at 2.83 Å", "Au": "12 Pd (8 at 2.83 and 4 at 2.84 Å) [cuboctahedron]", "Te": "8 Pd at 2.65 Å [TePd₈ cube]"}, "lowest_mixture_of_other_formulas": [{"formula": "Pd5Te", "space_group": "C2/m", "share_of_atoms": 0.612, "formation_energy_eV_per_atom": -0.208, "structure_is_by_analogy": true}, {"formula": "PdAu", "space_group": "I4_1/amd", "share_of_atoms": 0.286, "formation_energy_eV_per_atom": -0.111, "structure_is_from": "our own calculations"}, {"formula": "Pd3Te2", "space_group": "R32", "share_of_atoms": 0.102, "formation_energy_eV_per_atom": -0.398, "structure_is_from": "OQMD"}], "energy_above_that_mixture_meV_per_atom": 3}, "structure": {"cell": {"a": 4.021, "c": 7.453}, "sites": [["Pd", "1a", 0, 0, 0], ["Pd", "4i", 0, 0.5, 0.2678], ["Au", "1c", 0.5, 0.5, 0], ["Te", "1b", 0, 0, 0.5]], "relaxed_in": "r²SCAN", "before_relaxation": {"source": "a calculated one from the Alexandria database", "space_group": "P4/mmm", "cell": {"a": 4.088, "c": 7.405}, "sites": [["Pd", "1a", 0, 0, 0], ["Pd", "4i", 0, 0.5, 0.269], ["Au", "1c", 0.5, 0.5, 0], ["Te", "1b", 0, 0, 0.5]]}}, "notes_on_the_results": {"notes": ["The relaxed crystal is itself among the listed phases, one from Alexandria.", "No lower state came from starting with parallel spins."]}, "run_times": {"relaxation_and_ground_state": ["The learned potential PET-MAD, first guess at the structure, which DFT may not use (7 atoms): 12 s on 4 vCPUs (AMD EPYC).", "r²SCAN single point, 5 runs (7 atoms): from 6 s (72 k-points, spin-polarised) to 11 s (294 k-points, spin-polarised, light settings) on 4 vCPUs, summing to 40 s.", "r²SCAN relaxation (7 atoms, 300 k-points, 6 steps): 10 s on 4 vCPUs (AMD EPYC 9R45).", "r²SCAN single point with band energies (7 atoms, 384 k-points, bands at 186 k-points): 22 s on 4 vCPUs (Intel Xeon Platinum 8259CL).", "r²SCAN single point with density of states (7 atoms, 144 k-points, 1,152-point k-mesh for the density of states): 11 s on 4 vCPUs (Intel Xeon 6975P-C).", "r²SCAN+SOC single point with density of states (7 atoms, 144 k-points, 1,152-point k-mesh for the density of states): 40 s on 4 vCPUs (Intel Xeon 6975P-C).", "Together these used 9.0 vCPU-minutes."]}}